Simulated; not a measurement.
{"formula": "ZrTaNb2", "space_group": "Fm-3m", "property": "plasma frequency and Fermi velocity", "method": {"name": "r²SCAN", "program": "The DFT code and BoltzTraP2 26.3.1", "known_error": "In our tests on 28 metals, its plasma frequencies missed the measured ones by 13% in the median and were mostly too high, most of all in the magnets Fe and FeSn, at 1.7 and 2.6 times the measured."}, "notes": ["BoltzTraP2 interpolated the bands from 220 irreducible k-points. The sums over the Fermi surface are at 300 K, without spin–orbit coupling. The plasma frequency is Drude's, unscreened. All electrons are taken to have one mean free path λ, which isn't calculated. Correlations that make electrons heavier are left out."], "structure": {"cell": {"a": 6.728}, "sites": [["Zr", "4a", 0, 0, 0], ["Ta", "4b", 0.5, 0.5, 0.5], ["Nb", "8c", 0.25, 0.25, 0.25]], "relaxed_in": "r²SCAN", "starting_structure": "a calculated one from the Alexandria database"}, "values": {"plasma_frequency_eV": 7.53, "rms_fermi_velocity_1e5_m_per_s": 5.02, "resistivity_times_mean_free_path_1e-16_ohm_m2": 4.69}, "ground_state": {"method": "r²SCAN", "program": "dft", "energy_above_hull_meV_per_atom": 96, "magnetic_order": "none"}, "notes_on_the_results": {"notes": ["On their own k-mesh, these sums have 1.64 states per eV and atom at the Fermi level."]}, "run_times": {"this_property": ["r²SCAN single point with band energies, 5 runs (4 atoms, 8×8×8 k-mesh): from 9 s (bands at 220 k-points) to 14 s (bands at 104 k-points) on 4 vCPUs (Intel Xeon), summing to 58 s.", "BoltzTraP2, band interpolation and Boltzmann transport, 3 runs (4 atoms, 5 bands): from 13 s (45 irreducible k-points) to 16 s (220 irreducible k-points) on 4 vCPUs (Intel Xeon), summing to 42 s.", "Together these used 6.7 vCPU-minutes."]}}